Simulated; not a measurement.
{"formula": "AgZnGaSe3", "space_group": "Cm", "property": "surface energy and band edges", "of": {"face": "(0 0 1)", "terminations": ["half a plane of Ag, with Se at 1.52 Å beneath it as cut", "half a plane of Ag, with Se at 0.44 Å beneath it as cut"]}, "method": {"name": "r²SCAN+rVV10 on a slab", "program": "dft"}, "notes": ["The cut leaves half of one plane on each side, and a face that ends in a whole plane can have very different values.", "The cut breaks 7.4 Ag–Se (2.62 to 2.63 Å) and 3.7 Zn–Se (2.48 Å) bonds per nm², for the two new faces together.", "The slab's two sides differ, so its energy and stress are their means, and any pair of numbers is in the order of the terminations.", "The slab is bare and stoichiometric. A learned potential (PET-OMat) chose its cut.", "The remaining notes are on the crystal's structure and ground state.", "r²SCAN+rVV10 puts Cu's and Ag's filled d levels too high, so such a compound's gap is typically 0.6 to 1.1 eV too narrow, and can close."], "caution": "Some of these results are doubtful; see the notes after them.", "values": {"mean_surface_energy_J_per_m2": null, "ionisation_energy_eV": null, "electron_affinity_eV": null}, "structure": {"cell": {"a": 13.524, "b": 3.984, "c": 5.9, "beta": 116.03}, "sites": [["Ag", "2a", 0, 0, 0], ["Zn", "2a", 0.3318, 0, 0.345], ["Ga", "2a", 0.6635, 0, 0.6589], ["Se", "2a", 0.1752, 0, 0.9169], ["Se", "2a", 0.4972, 0, 0.2873], ["Se", "2a", 0.8212, 0, 0.5713]], "relaxed_in": "r²SCAN+rVV10", "starting_structure": "a calculated one, made by putting other elements into a structure from the Materials Project or the Crystallography Open Database and relaxing it with the learned potential PET-OMat", "slab": {"atoms": 48, "thickness_A": 21.2, "surface_cell": {"a": 7.05, "b": 7.97, "gamma": 106.4}}}, "ground_state": {"method": "r²SCAN+rVV10", "program": "dft", "energy_above_hull_meV_per_atom": 21, "magnetic_order": "none"}, "notes_on_the_results": {"notes": ["As cut, the slab seems to have an electric field inside, from a polar cut or from charge that passes between its sides, and it wasn't relaxed. Another termination of this face needn't have one. Such a field tilts a slab's levels, and makes its energy depend on its thickness. So its figures are unreliable, and none is given as a value."], "on_the_method": {"known_error": "None applies, since it gives no value."}}, "run_times": {"this_property": ["The learned potential PET-OMat, first guess at the structure, which DFT may not use (6 atoms): 7 s on 4 vCPUs (AMD EPYC).", "The learned potential PET-OMat, screening and relaxations of candidate slabs, 5 runs (at most 128 atoms): from 35 s (1 face) to 3.1 min (14 faces) on 16 vCPUs, summing to 6.0 min.", "r²SCAN+rVV10 relaxation in a fixed cell (36 atoms, 8 k-points, cell with vacuum, 5 steps): 5 s on one H100 GPU.", "r²SCAN+rVV10 relaxation in a fixed cell (54 atoms, 8 k-points, cell with vacuum, 5 steps): 89 s on 16 vCPUs (AMD EPYC).", "r²SCAN+rVV10 single point, 7 runs: from 16 s (6 atoms, 204 k-points) to 3.7 min (36 atoms, 15 k-points, cell with vacuum) on 4 vCPUs, summing to 7.9 min.", "r²SCAN+rVV10 single point, 21 runs: from 21 s (12 atoms, 112 k-points) to 7.0 min (72 atoms, 50 k-points, cell with vacuum) on 16 vCPUs (AMD EPYC), summing to 37 min.", "r²SCAN+rVV10 single point with band energies (54 atoms, 15 k-points, bands at 22 k-points, cell with vacuum): 2.8 min on 16 vCPUs (AMD EPYC).", "r²SCAN+rVV10 single point with band energies, 2 runs (6 atoms, 135 k-points, bands at 1 k-point): 17 s each on 4 vCPUs (AMD EPYC).", "HSE06 single point with band energies (6 atoms, 135 k-points, bands at 1 k-point): 52 s on 16 vCPUs (Intel Xeon).", "HSE06 single point (36 atoms, 6 k-points, cell with vacuum): 21 min on 16 vCPUs (AMD EPYC).", "Together these used 19 vCPU-hours and 5 s of an H100.", "These runs were for 8 cuts of its faces together."]}}